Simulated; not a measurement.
{"film": "amorphous In–Ga–Zn oxide (In:Ga:Zn = 1:2:1)", "defect": "an oxygen vacancy", "method": "Plane-wave PAW DFT in VASP 6.6.1, with the potentials In_d, Ga_d_GW, Zn, O and H, at 450 eV, in a periodic amorphous cell of about 72 metal atoms, made self-consistent at the one k-point (¼, ¼, ¼). Each run begins with a rough one in PBEsol, which in a charged cell gives a BRMIX warning, as it starts from neutral atoms. Every run is a single point at a structure that r²SCAN relaxed in our DFT code, in a cell that a learned potential had quenched. A defect's structure is a minimum from a search about one site. It needn't be the lowest there, nor its charge the stable one. The cell has one defect for about 100 O, and a uniform background cancels any charge. Its O are matched to the perfect film's by the least movement, which also names any vacant site, and a distance from the defect is from the nearest of that site and its H. r²SCAN and LAK are meta-GGAs, and HSE06 is a screened hybrid. A shift is a core electron's binding energy, as XPS sees it, less its element's mean in the perfect cell. An initial-state shift has no hole, and is that of the depth of r²SCAN's 1s level, for the metals too. A shift with the hole comes from the cost in total energy of taking an electron from one atom's O 1s, In 3d, Ga 2p or Zn 2p shell and out of the cell, while the valence electrons relax, without spin, and the atoms and the other core electrons are held. That cost less the 1s level's depth is set against its mean over eight O, or two atoms of that metal, drawn at random from the perfect cell, and the difference is added to the initial-state shift. A defect's cell is aligned with the perfect one on the levels of the half of the atoms that lie furthest from the defect. The atoms described are any hydroxyl's O, the nearest metal to any H on metal and, where electrons are trapped, the nearby metal or pair of metals whose spheres gain most s electrons in r²SCAN. Beside an H, those must also match the metals that hold the electrons in our DFT code. If that leaves no O or no metal, the most changed one is added, which is that within 4 Å whose 1s level the defect moves most, up or down. In, Ga and Zn count as bonded to O within 2.65, 2.35 and 2.5 Å, and to H within 2.45, 2.2 and 2.25, and H to O within 1.3. Sites with no such form, which can be most of them, give no value. Two sites that lead to one form count once, and a quantity is over those that have it in all its methods.", "film's_making": "The film is modelled by 8 cubic, periodic and stoichiometric cells of 171 atoms, with no surface and no hydrogen of their own. A learned potential cooled each from a melt, at 10 K/ps from 1,900 to 700 K, at no pressure. r²SCAN relaxed the cells to zero pressure, though a cube keeps a shear stress of about 1 GPa, and aged them: it put a vacancy (neutral, and +2) or a proton at each O, or a hydride beside each metal atom, relaxed, undid that and relaxed again, and kept any form that was over 0.04 eV lower with no O–O or metal–metal bond. A wider search can still find lower ones. A sputtered or ALD film isn't made so, and its structure may differ.", "known_errors": "An initial-state shift can have the wrong sign beside a defect: in our first 450 or so defects, r²SCAN's hole added 0.4 to 1.0 eV at a hydroxyl, and took 0.3 to 1.0 eV from a metal with trapped electrons, 0.2 ± 0.1 from a hydride's metal and 0.1 ± 0.2 from an O beside a vacancy. Beside a charged defect that was alone, with no free carriers, the shifts would be roughly 0.2 eV higher for each positive charge and lower for each negative one, which can be 100% of them, and that isn't added. The few drawn atoms leave the zero of the shifts with a hole unsure by about 0.04 eV, or 8% of a shift of 0.5 eV. In five defects' cells, a cutoff of 600 eV or four k-points moved r²SCAN's shifts by at most 0.01 eV, or 2% of their mean size. Between gases, such shifts were within about 5% of those of PySCF with all electrons, though each metal had only two or three gases. No larger cell was tried, and no second code has repeated a film.", "lab_check": "Against hydroxyls' measured O 1s shifts in eight crystalline hydroxides and oxyhydroxides, r²SCAN's were 14% (0.16 eV) off on average, mostly too small, which passes our bar of 25%. LAK's and HSE06's were 12% off. In amorphous InGaZnO₄, ZnGa₂O₄ and ZnAl₂O₄, seven separations of O 1s from a metal's line, less the same in that metal's own oxide, were 92% (0.23 eV) off in r²SCAN, which misses that bar, though the sources themselves scatter by 0.1 to 0.3 eV. The shifts of metal–metal bonds in GaSe and InSe had the right sign and were 33% too small, but are too few for a test. No shift at a vacancy or a hydride was checked.", "summary_of": "XPS shifts", "density_g/cm³": 5.66, "cells": 8, "the Ga 2p shift of a metal with a share of the trapped electrons at charge 0, with the hole, in eV": {"values": 38, "how_many_of_those_are_of_a_form_that": {"leaves a lasting rearrangement of the film": 7}, "mean": {"r²SCAN": -0.32, "LAK": -0.35, "HSE06": -0.35}, "standard_deviation": {"r²SCAN": 0.23, "LAK": 0.24, "HSE06": 0.24}, "least": {"r²SCAN": -0.78, "LAK": -0.81, "HSE06": -0.83}, "most": {"r²SCAN": 0.11, "LAK": 0.08, "HSE06": 0.11}, "mean_by_the_atom's_neighbours,_or_for_a_hydroxyl's_H_by_its_O's": {"3 O (35 values)": {"r²SCAN": -0.32, "LAK": -0.35, "HSE06": -0.35}, "4 O (3 values)": {"r²SCAN": -0.34, "LAK": -0.35, "HSE06": -0.37}}}, "the Ga 2p shift of the most changed metal within 4 Å at charge +2, with the hole, in eV": {"values": 16, "how_many_of_those_are_of_a_form_that": {"leaves a lasting rearrangement of the film": 6, "lies over another that a wider search found at its site": 2, "relaxes to another structure in HSE06": 1}, "mean": {"r²SCAN": 0.58, "LAK": 0.59, "HSE06": 0.63}, "standard_deviation": {"r²SCAN": 0.31, "LAK": 0.31, "HSE06": 0.34}, "least": {"r²SCAN": 0.07, "LAK": 0.09, "HSE06": 0.07}, "most": {"r²SCAN": 1.12, "LAK": 1.13, "HSE06": 1.26}, "mean_by_the_atom's_neighbours,_or_for_a_hydroxyl's_H_by_its_O's": {"4 O (12 values)": {"r²SCAN": 0.57, "LAK": 0.57, "HSE06": 0.61}, "5 O (3 values)": {"LAK": 0.47, "HSE06": 0.48}}}, "the In 3d shift of a metal with a share of the trapped electrons at charge 0, with the hole, in eV": {"values": 17, "how_many_of_those_are_of_a_form_that": {"leaves a lasting rearrangement of the film": 5}, "mean": {"r²SCAN": -0.34, "LAK": -0.34, "HSE06": -0.39}, "standard_deviation": {"r²SCAN": 0.34, "LAK": 0.34, "HSE06": 0.36}, "least": {"LAK": -1.0}, "most": {"r²SCAN": 0.23, "LAK": 0.23, "HSE06": 0.2}, "mean_by_the_atom's_neighbours,_or_for_a_hydroxyl's_H_by_its_O's": {"3 O (3 values)": {"r²SCAN": -0.23, "LAK": -0.24, "HSE06": -0.26}, "4 O (10 values)": {"r²SCAN": -0.3, "LAK": -0.29, "HSE06": -0.35}, "5 O (4 values)": {"r²SCAN": -0.53, "LAK": -0.55, "HSE06": -0.61}}}, "the In 3d shift of the most changed metal within 4 Å at charge +2, with the hole, in eV": {"values": 6, "how_many_of_those_are_of_a_form_that": {"leaves a lasting rearrangement of the film": 3, "lies over another that a wider search found at its site": 1, "relaxes to another structure in HSE06": 1}, "mean": {"r²SCAN": 0.39, "LAK": 0.38, "HSE06": 0.43}, "standard_deviation": {"r²SCAN": 0.49, "LAK": 0.51, "HSE06": 0.52}, "least": {"r²SCAN": -0.14, "LAK": -0.13, "HSE06": -0.15}, "most": {"r²SCAN": 1.07, "LAK": 1.1}}, "the O 1s shift of the most changed O within 4 Å at charge +2, with the hole, in eV": {"values": 34, "how_many_of_those_are_of_a_form_that": {"leaves a lasting rearrangement of the film": 12, "lies over another that a wider search found at its site": 4, "relaxes to another structure in HSE06": 2}, "mean": {"r²SCAN": 0.47, "LAK": 0.48, "HSE06": 0.49}, "standard_deviation": {"r²SCAN": 0.43, "LAK": 0.43, "HSE06": 0.45}, "least": {"r²SCAN": -0.48, "LAK": -0.49, "HSE06": -0.51}, "most": {"r²SCAN": 1.44, "LAK": 1.46, "HSE06": 1.49}, "mean_by_the_atom's_neighbours,_or_for_a_hydroxyl's_H_by_its_O's": {"Ga2Zn (6 values)": {"r²SCAN": 0.57, "LAK": 0.57, "HSE06": 0.59}, "Ga2Zn2 (3 values)": {"r²SCAN": 0.74, "LAK": 0.75, "HSE06": 0.77}, "Ga3 (3 values)": {"r²SCAN": 0.83, "LAK": 0.86, "HSE06": 0.86}, "In2Ga (3 values)": {"r²SCAN": -0.21, "HSE06": -0.21}, "InGa2 (3 values)": {"r²SCAN": 0.4, "LAK": 0.43, "HSE06": 0.43}, "InGa2Zn (4 values)": {"r²SCAN": 0.87, "LAK": 0.89, "HSE06": 0.92}}}, "the O 1s shift of the most changed O within 4 Å at charge 0, with the hole, in eV": {"values": 32, "how_many_of_those_are_of_a_form_that": {"leaves a lasting rearrangement of the film": 7}, "mean": {"r²SCAN": -0.12, "LAK": -0.13, "HSE06": -0.14}, "standard_deviation": {"r²SCAN": 0.47, "LAK": 0.48, "HSE06": 0.5}, "most": {"r²SCAN": 0.63, "LAK": 0.66, "HSE06": 0.67}, "mean_by_the_atom's_neighbours,_or_for_a_hydroxyl's_H_by_its_O's": {"Ga2Zn (7 values)": {"r²SCAN": 0.14, "LAK": 0.13, "HSE06": 0.13}, "In2Ga (3 values)": {"r²SCAN": -0.39, "LAK": -0.39, "HSE06": -0.39}, "InGa2 (4 values)": {"r²SCAN": 0.16, "LAK": 0.16, "HSE06": 0.17}, "InGaZn (9 values)": {"r²SCAN": -0.31, "LAK": -0.32, "HSE06": -0.34}, "InGaZn2 (3 values)": {"r²SCAN": -0.14, "LAK": -0.18, "HSE06": -0.17}}}, "the Zn 2p shift of a metal with a share of the trapped electrons at charge 0, with the hole, in eV": {"values": 5, "how_many_of_those_are_of_a_form_that": {"leaves a lasting rearrangement of the film": 1}, "mean": {"r²SCAN": -0.02, "LAK": -0.07, "HSE06": -0.08}, "standard_deviation": {"r²SCAN": 0.34, "LAK": 0.37, "HSE06": 0.37}, "most": {"r²SCAN": 0.36, "LAK": 0.36, "HSE06": 0.35}}, "the Zn 2p shift of the most changed metal within 4 Å at charge +2, with the hole, in eV": {"values": 12, "how_many_of_those_are_of_a_form_that": {"leaves a lasting rearrangement of the film": 3, "lies over another that a wider search found at its site": 1}, "mean": {"r²SCAN": 0.69, "LAK": 0.68, "HSE06": 0.73}, "standard_deviation": {"r²SCAN": 0.34, "LAK": 0.35, "HSE06": 0.36}, "least": {"r²SCAN": -0.25, "LAK": -0.26, "HSE06": -0.26}, "most": {"r²SCAN": 1.1, "LAK": 1.1}, "mean_by_the_atom's_neighbours,_or_for_a_hydroxyl's_H_by_its_O's": {"3 O (6 values)": {"r²SCAN": 0.83, "LAK": 0.81, "HSE06": 0.87}, "4 O (6 values)": {"r²SCAN": 0.55, "LAK": 0.55, "HSE06": 0.58}}}, "the change from the perfect film in the mean initial-state shift of the O within 4 Å of the defect at charge +2, in eV": {"values": 34, "how_many_of_those_are_of_a_form_that": {"leaves a lasting rearrangement of the film": 12, "lies over another that a wider search found at its site": 4, "relaxes to another structure in HSE06": 2}, "standard_deviation": {"r²SCAN": 0.12}, "least": {"r²SCAN": -0.02}, "most": {"r²SCAN": 0.43}}, "the change from the perfect film in the mean initial-state shift of the O within 4 Å of the defect at charge 0, in eV": {"values": 32, "how_many_of_those_are_of_a_form_that": {"leaves a lasting rearrangement of the film": 7}, "mean": {"r²SCAN": 0.0}, "standard_deviation": {"r²SCAN": 0.08}, "most": {"r²SCAN": 0.18}}, "the change from the perfect film in the number of the cell's O with an initial-state shift of over +0.8 eV at charge +2": {"values": 34, "how_many_of_those_are_of_a_form_that": {"leaves a lasting rearrangement of the film": 12, "lies over another that a wider search found at its site": 4, "relaxes to another structure in HSE06": 2}, "mean": {"r²SCAN": 1.88}, "standard_deviation": {"r²SCAN": 1.75}, "least": {"r²SCAN": -2.0}, "most": {"r²SCAN": 5.0}}, "the change from the perfect film in the number of the cell's O with an initial-state shift of over +0.8 eV at charge 0": {"values": 32, "how_many_of_those_are_of_a_form_that": {"leaves a lasting rearrangement of the film": 7}, "mean": {"r²SCAN": 0.16}, "least": {"r²SCAN": -2.0}, "most": {"r²SCAN": 3.0}}}